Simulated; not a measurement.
{"material": "amorphous Ge₂₅As₂₀In₁₄Se₄₁", "family": "infrared chalcogenide glasses", "design": {"base": "Se", "second": "As", "second_percent": 20, "third": "Ge", "third_percent": 25, "fourth": "In", "fourth_percent": 14}, "nominal_atomic_percent": {"As": 20.0, "Ge": 25.0, "In": 14.0, "Se": 41.0}, "method": "One cell of this glass, which learned potentials quenched from the melt and DFT then relaxed. One cell's values scatter about the glass's. The melts were cooled under a load, which was chosen to bring six trial glasses near their measured densities. So fast a quench leaves more disorder than a real glass has, and the composition may really crystallise or unmix. VASP then calculated the cells in r²SCAN+rVV10 at one k-point, without spin. A cell counts as relaxed if no force is over 0.15 eV/Å. A learned potential proposes how the ions follow a strain or a field, and directions in which it slides are pinned. That can leave one cell's modulus a fifth too high. The moduli are Voigt's averages, an upper bound. Neighbours are counted within 0.4 Å of the sum of their covalent radii but not across four-membered rings, and their means are over the atoms. The mean bond length averages each kind of bond's median. The formation energy is from the elements' crystals and molecules, whose runs had their own cutoff and k-meshes, with no correction. The electrons' responses are plain r²SCAN's. The spectrum is of independent electrons on a finer mesh, with the empty bands raised by HSE06's shift. Tauc's line is fitted where α is 100,000 to 400,000 per cm. The index is at 1550 nm, from that spectrum alone. The index leaves out the defects' absorption, below the Tauc gap or under 0.25 eV in r²SCAN. A nearly gapless cell's index can be a fifth from the others'.", "check_against_measurements": {"summary": "Against measurements on chalcogenide films and glasses, this method's mean error, and its root-mean-square error in a change, were: density 3% low and 4% (32 cases, and 1 with no value); Young's modulus 14% low and 20% (32 cases); index 7% high and 11% (18 cases); dielectric constant κ 4% high and 24% (8 cases, and 2 with no value); Tauc gap 22% low and 29% (27 cases). Over amorphous materials of all sorts, they were 1% high and 2% for 50 bond lengths, and 1% high and 13% for 53 coordination numbers. Between like materials the Tauc gap did no better than predicting no change. There were too few cases to judge dielectric constant κ. No formation energy or thermal conductivity was compared.", "properties": {"density": {"bar": "met", "least_change_taken_as_resolved": "10%"}, "Young's modulus": {"bar": "missed, with an error in a change of 20%, against a bar of 13% and 44% for predicting no change", "least_change_taken_as_resolved": "22%"}, "refractive index": {"bar": "missed, with an error in a change of 11%, against a bar of 3.5% and 22% for predicting no change", "least_change_taken_as_resolved": "13%"}, "mean bond length": {"bar": "missed, with an error in a change of 2.7% among films, against a bar of 2% and 22% for predicting no change", "least_change_taken_as_resolved": "4%"}, "mean coordination number": {"bar": "missed, with an error in a change of 13% (15% among films), against a bar of 10% and 69% for predicting no change", "least_change_taken_as_resolved": "17%"}}, "failed": {"Tauc gap, between like materials": "an error in a change of 29%, against a bar of 9% and 24% for predicting no change"}}, "atoms_in_the_cell": {"As": 20, "Ge": 25, "In": 14, "Se": 41}, "density_g_per_cm3": 5.225, "youngs_modulus_gpa": 43.006, "mean_coordination": 3.12, "mean_bond_length_angstrom": 2.538, "formation_energy_ev_per_atom": -0.213, "static_dielectric_constant": 19.659, "refractive_index": 3.648, "tauc_gap_ev": 0.89, "bulk_modulus_gpa": 31.645, "shear_modulus_gpa": 16.885, "electronic_dielectric_constant": 11.664, "hse06_gap_between_levels_at_gamma_ev": 0.972, "failures": [], "structure_from_the_learned_potential": {"cubic_cell_side_angstrom": 13.771, "positions_angstrom": {"As": [[11.632, 9.096, 9.222], [11.564, 8.544, 4.586], [0.744, 11.271, 2.261], [2.249, 9.452, 9.484], [13.288, 1.042, 6.713], [10.737, 9.802, 1.186], [6.89, 9.86, 5.126], [1.274, 0.893, 8.501], [13.102, 1.104, 2.903], [9.935, 10.089, 3.542], [9.464, 7.931, 0.313], [8.319, 8.247, 3.869], [13.495, 3.413, 6.081], [0.436, 13.61, 4.756], [10.675, 7.342, 10.645], [12.77, 11.803, 3.93], [9.112, 8.902, 11.713], [7.368, 8.054, 1.6], [1.091, 3.273, 9.077], [13.026, 10.155, 5.724]], "Ge": [[6.193, 11.422, 3.316], [0.239, 5.278, 2.644], [0.133, 8.112, 9.123], [11.638, 5.139, 13.62], [2.875, 12.512, 12.498], [5.538, 10.26, 1.117], [1.085, 8.477, 5.541], [9.212, 3.544, 11.081], [9.935, 11.588, 13.403], [6.021, 6.056, 10.803], [7.215, 8.128, 10.313], [6.909, 4.529, 5.463], [9.473, 2.454, 0.586], [7.987, 10.959, 8.16], [10.515, 11.269, 10.909], [13.512, 12.298, 0.244], [1.854, 10.262, 11.809], [5.403, 1.768, 11.595], [8.059, 5.31, 7.58], [4.953, 5.962, 4.841], [12.476, 7.245, 12.426], [0.943, 2.98, 11.523], [0.474, 3.06, 3.778], [7.274, 4.269, 9.7], [4.87, 8.532, 4.712]], "In": [[3.505, 3.526, 1.146], [10.545, 7.996, 7.009], [10.869, 3.204, 5.435], [6.902, 5.347, 1.543], [11.019, 0.081, 7.88], [2.778, 6.446, 12.202], [3.633, 12.133, 6.924], [3.525, 3.984, 8.364], [7.839, 0.115, 6.06], [13.677, 8.515, 1.092], [11.672, 1.485, 11.656], [6.619, 11.872, 11.543], [7.093, 1.963, 3.146], [2.58, 13.209, 2.677]], "Se": [[7.696, 12.333, 0.103], [3.958, 6.356, 9.668], [0.351, 6.82, 7.111], [8.597, 12.602, 9.982], [3.117, 1.019, 7.023], [4.441, 5.699, 2.503], [10.86, 1.314, 3.608], [3.352, 3.118, 12.21], [8.571, 4.265, 3.721], [4.37, 13.329, 10.771], [5.727, 2.536, 9.111], [4.495, 12.801, 4.437], [9.132, 4.809, 13.247], [1.259, 5.025, 0.45], [3.138, 5.012, 5.966], [13.279, 10.613, 12.306], [8.008, 13.274, 3.471], [1.606, 11.52, 8.54], [11.357, 3.629, 10.147], [6.191, 2.75, 0.883], [1.084, 0.281, 12.988], [5.559, 9.818, 10.36], [10.402, 5.324, 7.181], [5.388, 6.258, 13.052], [6.174, 12.674, 7.719], [5.926, 2.314, 5.47], [2.707, 2.165, 3.257], [0.328, 6.278, 10.809], [9.274, 1.956, 7.334], [11.688, 5.766, 2.224], [9.818, 11.924, 6.607], [11.378, 13.332, 0.506], [8.95, 1.376, 12.102], [7.757, 7.721, 7.874], [4.263, 12.749, 0.652], [12.212, 13.227, 10.13], [3.838, 9.346, 2.727], [2.667, 8.796, 13.443], [3.313, 9.18, 6.422], [12.009, 2.746, 0.215], [1.448, 7.237, 3.48]]}}, "structure_relaxed_by_dft": {"cubic_cell_side_angstrom": 13.738, "positions_angstrom": {"As": [[11.29, 9.05, 9.103], [11.518, 8.428, 4.488], [0.6, 11.086, 2.399], [1.942, 9.552, 9.36], [13.461, 1.005, 6.943], [10.608, 9.799, 1.128], [6.88, 9.747, 4.992], [1.587, 0.961, 8.735], [13.067, 1.175, 3.03], [9.872, 9.984, 3.458], [9.428, 7.889, 0.231], [8.192, 8.14, 3.616], [13.57, 3.362, 6.298], [0.392, 13.525, 4.85], [10.364, 7.244, 10.515], [12.588, 11.753, 4.026], [9.077, 8.967, 11.759], [7.249, 7.994, 1.339], [1.502, 3.399, 9.004], [12.933, 10.04, 5.745]], "Ge": [[6.194, 11.508, 3.355], [0.142, 5.23, 2.73], [13.596, 8.227, 8.945], [11.666, 5.014, 13.55], [2.777, 12.362, 12.451], [5.721, 10.379, 1.11], [1.091, 8.469, 5.426], [9.348, 3.533, 10.853], [9.669, 11.692, 13.555], [6.233, 6.482, 10.457], [6.939, 8.887, 10.452], [6.872, 4.524, 5.25], [9.441, 2.096, 0.208], [7.903, 10.458, 8.476], [10.399, 11.239, 11.197], [13.329, 12.175, 0.401], [1.725, 10.137, 11.802], [5.757, 3.017, 11.986], [8.112, 5.322, 7.223], [4.948, 5.988, 4.598], [12.244, 7.236, 12.239], [1.613, 3.546, 11.45], [0.485, 3.084, 3.967], [7.505, 4.565, 9.477], [4.835, 8.529, 4.516]], "In": [[3.349, 3.49, 1.291], [10.256, 8.088, 6.815], [10.968, 2.969, 5.74], [6.919, 5.215, 1.366], [11.206, 0.078, 8.235], [2.601, 6.139, 11.579], [3.589, 12.041, 6.897], [3.827, 4.214, 8.132], [8.192, 13.287, 6.345], [13.467, 8.439, 1.033], [12.927, 2.2, 11.382], [6.301, 12.207, 11.688], [7.091, 1.837, 3.33], [2.468, 13.047, 2.71]], "Se": [[7.584, 12.784, 0.225], [4.112, 6.649, 9.29], [0.333, 6.865, 7.018], [8.417, 12.295, 10.091], [3.326, 0.963, 7.143], [4.427, 5.752, 2.261], [10.808, 1.52, 3.606], [3.392, 2.305, 12.61], [8.5, 4.222, 3.504], [4.076, 13.268, 10.687], [5.826, 2.858, 9.253], [4.46, 12.839, 4.456], [9.187, 4.664, 13.114], [1.147, 4.993, 0.617], [3.15, 5.038, 5.753], [13.138, 10.494, 12.408], [8.105, 13.144, 3.69], [1.284, 11.491, 8.165], [11.452, 3.821, 9.889], [6.094, 2.542, 1.037], [1.038, 0.133, 13.229], [5.278, 9.791, 11.911], [10.436, 5.32, 6.874], [5.355, 5.532, 12.535], [6.154, 12.228, 7.801], [5.944, 2.371, 5.591], [2.666, 2.093, 3.413], [0.041, 6.391, 10.478], [9.266, 1.738, 7.484], [11.576, 5.68, 2.193], [10.306, 11.775, 6.853], [11.244, 13.227, 0.875], [8.853, 1.382, 11.651], [7.655, 7.631, 7.333], [4.177, 12.564, 0.67], [12.372, 13.517, 10.503], [3.856, 9.358, 2.524], [2.357, 8.296, 13.175], [3.322, 9.131, 6.296], [12.009, 2.621, 0.104], [1.457, 7.201, 3.387]]}}, "run_times": ["melt and quench on a learned NEP in LAMMPS, and an anneal on PET-MAD-S 1.6, 6 runs (100 atoms): 1,017 to 1,588 s each on 4 vCPUs (AMD EPYC).", "r²SCAN+rVV10 relaxation in VASP, 6 runs (100 atoms): 600 to 1,342 s each on 16 vCPUs (AMD EPYC, Intel Xeon).", "r²SCAN response to a field in VASP, 4 runs (100 atoms): 1,745 to 3,956 s each on 16 vCPUs (AMD EPYC).", "r²SCAN+rVV10 force constants in VASP, 4 runs (100 atoms): 420 to 824 s each on 16 vCPUs (AMD EPYC).", "r²SCAN+rVV10 elastic constants in VASP, 6 runs (100 atoms): 510 to 1,672 s each on 16 vCPUs (AMD EPYC, Intel Xeon).", "HSE06 levels in VASP, 4 runs (100 atoms): 200 to 311 s each on 16 vCPUs (AMD EPYC, Intel Xeon).", "r²SCAN optical spectrum in VASP, 4 runs (100 atoms): 399 to 784 s each on 16 vCPUs (AMD EPYC)."]}